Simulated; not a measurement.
{"formula": "InW3O9", "space_group": "P6mm", "property": "phonon-limited electrical resistivity", "method": {"name": "An attempt at harmonic phonons and their coupling to the electrons by linear response in PBEsol, with spin–orbit coupling", "program": "dft", "known_error": "In our tests on 16 heavy metals it gave 0.6 to 1.3 times the measured resistivities, and typically 0.85 times."}, "notes": ["The second relaxation has no spin–orbit coupling.", "It's in PBEsol since we don't run r²SCAN's linear response with spin–orbit coupling."], "structure": {"cell": {"a": 7.408, "c": 3.8}, "sites": [["In", "1a", 0, 0, 0], ["W", "3c", 0.5, 0, 0.2295], ["O", "3c", 0.5, 0, 0.7259], ["O", "6e", 0.2109, 0.7891, 0.2239]], "relaxed_in": "r²SCAN", "starting_structure": "a guess, made by putting other elements into another crystal's structure, and relaxing or resizing it with learned potentials"}, "values": {"resistivity_300K_microohm_cm": null}, "ground_state": {"method": "r²SCAN", "program": "dft", "energy_above_hull_meV_per_atom": 11, "magnetic_order": "none"}, "notes_on_the_results": {"notes": ["No value is given. In PBEsol it has an imaginary harmonic phonon, of 5.1i meV at q = (0, 0, 0.33) in the reciprocal axes of the cell that is given. The crystal may distort, or be held by its atoms' own motion, or the functional may be wrong. Over the two modes of that frequency, In has 73% of the atoms' mean square displacement and O 26%. That displacement is 98% in the plane of a and b. Of the mean square motion between In and its nearest neighbours (O), 59% is along the bonds and the rest across them. For the linear response, the crystal was first relaxed again in PBEsol, where its volume is 0.2% larger and its atoms move by up to 0.30 Å.", "The remaining notes are on the crystal's structure and ground state.", "The ground state's Fermi level lies about 1.1 eV above a gap of about 0.9 eV, with 1 electron between them for every 13 atoms."]}, "run_times": {"this_property": ["PBEsol single point (13 atoms, 54 k-points): 6 s on 4 vCPUs (AMD EPYC).", "PBEsol relaxation (13 atoms, 250 k-points, 6 steps): 19 s on 4 vCPUs (AMD EPYC).", "PBEsol relaxation (13 atoms, 637 k-points, 3 steps): 9 s on 16 vCPUs (AMD EPYC).", "PBEsol+SOC DFPT electron–phonon coupling with its ground state, Boltzmann resistivity and Eliashberg equations, stopped early after an imaginary phonon (13 atoms, 324 k-points, 12-point q-mesh): 18 min on 60 vCPUs (Intel Xeon).", "Together these used 18 vCPU-hours."]}}